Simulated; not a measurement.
{"formula": "Ba4US6", "space_group": "R-3c", "property": "band gap", "method": {"name": "HSE06, without phonons or spin–orbit coupling", "program": "dft", "known_error": "We have no test on such magnets, and in our tests on four magnetic dioxides of actinides HSE06 missed the measured gap by 0.3 eV on average."}, "notes": ["HSE06's band edges were sought on its k-mesh, at points where the ground state's bands lie at or near their edges, and where its own levels pointed to a narrower gap. So a place that symmetry doesn't fix is usually taken from those bands, and is only rough.", "Spin–orbit coupling, which is left out, splits a partly filled f shell, and may change this gap markedly.", "Coordinates of k are in the reciprocal axes of the conventional cell.", "The remaining notes are on the crystal's structure and ground state.", "A partly filled 5f shell has several states in r²SCAN, and a calculation can end in one that is up to 0.1 eV per atom above the lowest, with another gap and another ranking of the magnetic orders.", "The ground state's moments on uranium are the spins alone, without the orbital moments that spin–orbit coupling brings. The real moments on uranium, and their order, may be quite different, or they may vanish.", "r²SCAN puts the filled 5f levels of uranium too high and the empty ones too low, so the real gap may be much wider than r²SCAN's.", "r²SCAN+rVV10 can choose the wrong magnetic order, or give one to a crystal that really has none."], "caution": "The crystal's structure or ground state is in some doubt; see the notes after the results.", "values": {"band_gap_eV": 2.68, "gap_type": "indirect", "valence_top_at": "Γ", "conduction_bottom_at": "near k = (0.05, 0.1, 1.17)", "least_direct_gap_eV": 2.78, "least_direct_gap_at": "near k = (0, 0, 1)", "band_gap_with_spin_orbit_eV": null}, "structure": {"cell": {"a": 12.207, "c": 15.185}, "sites": [["Ba", "6a", 0, 0, 0.25], ["Ba", "18e", 0.3715, 0, 0.25], ["U", "6b", 0, 0, 0], ["S", "36f", 0.027, 0.1923, 0.3955]], "relaxed_in": "r²SCAN+rVV10", "starting_structure": "a guess, made by putting other elements into another crystal's structure, and relaxing or resizing it with learned potentials"}, "ground_state": {"method": "r²SCAN+rVV10", "program": "dft", "energy_above_hull_meV_per_atom": 0, "band_gap_eV": 0.87, "band_gap_with_spin_orbit_eV": 0.59, "magnetic_order": "antiferromagnetic", "kind_of_order_is_decided_in_this_method": false}, "notes_on_the_results": {"notes": ["HSE06 with spin–orbit coupling isn't set up here for magnets. The change that the coupling makes in r²SCAN+rVV10 would leave a gap of 2.41 eV, but what it does to this partly filled shell there needn't hold in HSE06.", "The remaining notes are on the crystal's structure and ground state.", "The magnetic order is undecided, since the lowest states are too close to rank with confidence. The spins lie 7.5 Å or more apart and hardly couple, so they would be paramagnetic at all but the lowest temperatures.", "The gap depends on the order: in r²SCAN+rVV10 and on the same k-points, another state, with a net moment of 2.0 μB per formula unit, has a gap that is 0.11 eV narrower."]}, "run_times": {"this_property": ["HSE06 single point with band energies, 2 runs (22 atoms, 3×3×3 k-mesh, bands at 4 k-points, spin-polarised): 13 to 16 min each on 32 vCPUs (Intel Xeon).", "PBEsol+U single point, 2 runs (22 atoms, 4 k-points, spin-polarised): 30 s to 6.0 min each on 4 vCPUs (Intel Xeon).", "PBEsol+U search for the lowest filling of the orbitals (22 atoms, 4 k-points, spin-polarised, light settings): 7.3 min on 4 vCPUs (Intel Xeon).", "Together these used 16 vCPU-hours."]}}